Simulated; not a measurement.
{"formula": "Y3MgSc3S8", "space_group": "R-3m", "property": "Bader charges", "method": {"name": "r²SCAN, with Bader's analysis of the density", "program": "our DFT code", "known_error": "In our tests on over 100 crystals, our DFT code's and VASP's mean charges of an element differed by 0.01 e in the median, and by about 0.3 e at most, in perchlorates, where our DFT code's match a calculation with all the electrons."}, "notes": ["Sites are numbered by element in the order of the structure's list, and are given only where an element's atoms differ by 0.05 e or more.", "A Bader charge is not an oxidation state: in a salt it's usually smaller, and in an alloy it also counts how the atoms share the space.", "Our own script averages the atoms' charges, and gives any maximum of the density on a bond between two like atoms of a non-metal or metalloid to those atoms.", "Electrons between the atoms, as in an electride, count as an atom's unless the density has a maximum there."], "structure": {"cell": {"a": 7.533, "c": 18.668}, "sites": [["Y", "9d", 0.5, 0, 0.5], ["Mg", "3a", 0, 0, 0], ["Sc", "9e", 0.5, 0, 0], ["S", "6c", 0, 0, 0.2552], ["S", "18h", 0.1661, 0.8339, 0.0779]], "relaxed_in": "r²SCAN", "starting_structure": "a calculated one from the Alexandria database"}, "values": {"mean_charges_e": {"Y": 1.84, "Mg": 1.71, "Sc": 1.72, "S": -1.55}, "charges_of_unlike_sites_e": {"S1": -1.65, "S2": -1.51}, "mean_basin_volumes_Å3": {"Y": 14.7, "Mg": 5.5, "Sc": 10.8, "S": 27.9}}, "ground_state": {"method": "r²SCAN", "program": "our DFT code", "energy_above_hull_meV_per_atom": 17, "magnetic_order": "none"}, "run_times": {"this_property": ["Our DFT code, r²SCAN single point with Bader charges (15 atoms, 7×7×7 k-mesh): 10 s on 16 vCPUs (AMD EPYC)."]}}